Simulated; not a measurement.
{"formula": "LiEuPSe4", "space_group": "Ama2", "property": "the gap in a hybrid made for molecules, with unscreened exchange at long range", "method": {"name": "a long-range corrected hybrid, starting from the crystal as relaxed in r²SCAN+rVV10", "program": "our DFT code", "settings": {"hybrid": "LC-wPBE"}, "run_in": "LC-ωPBE", "as_run": ["Our DFT code calculated the crystal as relaxed in r²SCAN+rVV10, with no atom moved and in its magnetic order, in LC-ωPBE, which has no exact exchange at short range and 100% at long range, on PBE."], "in_general": "CAM-B3LYP (Yanai et al., 2004) and LC-ωPBE (Vydrov and Scuseria, 2006) lack a crystal's screening. Spin–orbit coupling and zero-point motion are left out. Allowing for those, in our tests CAM-B3LYP's gaps were 1 to 3 eV too wide in semiconductors and main-group oxides, and LC-ωPBE's 4 to 5, reaching 5 and 7 with partly filled d shells. CAM-B3LYP was within about 1 eV in alkali halides and alkaline-earth fluorides. Our DFT code gives the levels and the moments. Our own scripts find the band edges, taking levels between the k-mesh's points from a like hybrid of shorter range.", "caveats": ["With divalent europium a hybrid's gap can depend on the code. In HSE06, on the same structures of 18 such crystals, VASP's gap was 6 to about 75% narrower than that of our DFT code, with a median of 13%. The difference was mostly about 0.2 eV, so it matters most in narrow gaps. Our DFT code is probably nearer to HSE06's own result, since its all-electron and PAW gaps agreed within 3% in three such crystals, though no independent code has confirmed that."]}, "notes": ["Our DFT code calculated the crystal as relaxed in r²SCAN+rVV10, with no atom moved and in its magnetic order, in LC-ωPBE, which has no exact exchange at short range and 100% at long range, on PBE."], "values": {"band_gap_by_LC-ωPBE_in_eV": 6.33}, "structure": {"cell": {"a": 9.756, "b": 9.84, "c": 7.331}, "sites": [["Li", "4a", 0, 0, 0], ["Eu", "4a", 0, 0, 0.4737], ["P", "4b", 0.25, 0.2097, 0.9842], ["Se", "4b", 0.25, 0.0231, 0.1605], ["Se", "4b", 0.25, 0.3909, 0.1619], ["Se", "8c", 0.0594, 0.209, 0.8175]], "relaxed_in": "r²SCAN+rVV10", "starting_structure": "a calculated one from the Materials Project"}, "notes_on_the_results": {"notes": ["Band gap (LC-ωPBE): 6.33 eV, direct. That is in the zone of the magnetic cell, which is twice as large as the crystal's primitive cell and folds its bands. r²SCAN+rVV10's own gap is 0.12 eV, and direct. With divalent europium this gap depends on the code: VASP's is usually narrower than our DFT code's.", "Moments in LC-ωPBE: Eu 6.89 (6.83 before) μB, with a net moment of 0.00 μB per formula unit."]}, "run_times": {"this_calculation": ["Our DFT code, LC-ωPBE single point (28 atoms, 12 k-points, spin-polarised): 28 min on 32 vCPUs (AMD EPYC).", "Our DFT code, double-range-separated hybrid single point with band energies (28 atoms, 12 k-points, bands at 7 k-points, spin-polarised): 10 min on 32 vCPUs (AMD EPYC).", "Together these used 20 vCPU-hours."]}}